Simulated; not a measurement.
{"formula": "Cs3PaPu2Se6", "space_group": "C2/m", "property": "plasma frequency and Fermi velocity", "method": {"name": "r²SCAN+rVV10", "program": "The DFT code and BoltzTraP2 26.3.1", "known_error": "In our tests on 28 metals, its plasma frequencies missed the measured ones by 13% in the median and were mostly too high, most of all in the magnets Fe and FeSn, at 1.7 and 2.6 times the measured."}, "notes": ["BoltzTraP2 interpolated the bands from 1076 irreducible k-points. The sums over the Fermi surface are at 300 K, without spin–orbit coupling. The plasma frequency is Drude's, unscreened. All electrons are taken to have one mean free path λ, which isn't calculated. Correlations that make electrons heavier are left out.", "In reality an actinide's 5f bands are much changed by spin–orbit coupling and by correlation, which are left out, so these figures are only a rough guide wherever those bands reach the Fermi level.", "These are the figures of the magnetic order that is given, and can change much with that order.", "The remaining notes are on the crystal's structure and ground state.", "Few compounds of Pa have been made, so a missing competing phase is likelier than usual.", "A partly filled 5f shell has several states in r²SCAN, and a calculation can end in one that is up to 0.1 eV per atom above the lowest, with another gap and another ranking of the magnetic orders.", "The ground state's moments on protactinium and plutonium are the spins alone, without the orbital moments that spin–orbit coupling brings. The real moments on protactinium and plutonium, and their order, may be quite different, or they may vanish.", "r²SCAN+rVV10 can give a metal moments that are too large, or that the real one lacks, and can choose the wrong order."], "caution": "The crystal's structure or ground state is in some doubt; see the notes after the results.", "values": {"plasma_frequency_eV": 0.42, "rms_fermi_velocity_1e5_m_per_s": 0.47, "resistivity_times_mean_free_path_1e-16_ohm_m2": 152, "lowest_plasma_frequency_eV": 0.26, "highest_plasma_frequency_eV": 0.51, "resistivity_times_mean_free_path_along_best_axis_1e-16_ohm_m2": 106, "resistivity_times_mean_free_path_along_worst_axis_1e-16_ohm_m2": 539, "spin_polarisation_of_current_percent": 100}, "structure": {"cell": {"a": 7.486, "b": 13.034, "c": 8.678, "beta": 106.83}, "sites": [["Cs", "2a", 0, 0, 0], ["Cs", "4g", 0, 0.3303, 0], ["Pa", "2d", 0, 0.5, 0.5], ["Pu", "4h", 0, 0.1663, 0.5], ["Se", "4i", 0.2385, 0, 0.6901], ["Se", "8j", 0.2247, 0.338, 0.6893]], "relaxed_in": "r²SCAN+rVV10", "starting_structure": "a calculated one from the Alexandria database"}, "ground_state": {"method": "r²SCAN+rVV10", "program": "dft", "energy_above_hull_meV_per_atom": 0, "magnetic_order": "ferromagnetic", "kind_of_order_is_decided_in_this_method": false}, "notes_on_the_results": {"notes": ["The plasma frequency is 0.51 eV at 5° from a, 0.46 along b and 0.26 at 5° from the normal to the ab plane, with a root mean square of 0.42.", "The resistivity times λ is 106 × 10⁻¹⁶ Ω m² at 2° from a, 119 along b and 539 at 2° from the normal to the ab plane, with a harmonic mean of 152.", "The mean plasma frequency is 0.42 eV for the majority spin and 0.00 eV for the minority spin, which add in squares. In these sums the two spins have 1.06 and 0.00 states per eV and atom. With one relaxation time, the current's spin polarisation is 100%, in favour of the majority spin.", "The remaining notes are on the crystal's structure and ground state.", "The magnetic order is undecided, since the states that were compared may fill their orbitals differently.", "The ground state's Fermi level lies less than 0.1 eV above a gap of about 0.3 eV, with 1 electron between them for every 12 atoms. r²SCAN puts the filled 5f levels of protactinium and plutonium too high and the empty ones too low, which can close a gap, and then makes its magnetic order unreliable."]}, "run_times": {"this_property": ["r²SCAN+rVV10 single point with band energies, 8 runs (12 atoms, 245 k-points, spin-polarised): from 10 min (bands at 64 k-points) to 20 min (bands at 538 k-points) on 16 vCPUs, summing to 1.8 h.", "BoltzTraP2, band interpolation and Boltzmann transport, 4 runs (12 atoms, 10 bands): from 3 s (160 irreducible k-points) to 7 s (1,076 irreducible k-points) on 4 vCPUs (AMD EPYC), summing to 19 s.", "Together these used 29 vCPU-hours."]}}